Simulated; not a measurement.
{"title": "Oxidant's insertion, on α-cristobalite SiO₂(101) with 4.9 single silanols per nm²: first Ge₂H₆ binds at O–H and loses GeH₃ as GeH₄; and in this step O₃ enters the grafted atom's bond to H", "sort": "oxidant's insertion", "process": "Steps of this sort occur in a co-reactant's half-cycle of atomic layer deposition. These molecules and this surface are one of many combinations that were calculated for comparison, and need not be a working process.", "equation": "O–GeH₃* + O₃ → O–GeH₂(OOOH)*", "notation": "A star marks what is bound to the surface. The atoms before a grafted atom count the surface's hydrogens that its ligands have taken, and it may be bonded to more. GeH₃ is germyl.", "surface": "α-cristobalite SiO₂(101) with 4.9 single silanols per nm², carrying the product of O–H* + Ge₂H₆ → O–GeH₃* + GeH₄. Its Ge atom is bonded to one O of the face's own", "molecules": ["Ge₂H₆, digermane", "O₃, ozone"], "method": {"slab": "The slab was cut from the bulk crystal, with two sheets of tetrahedra. Its lowest layers are held at the bulk's places, and their cut bonds are capped with H. Its top was annealed with the learned potential PET-MAD-S 1.6, and r²SCAN+rVV10 then chose among several forms. The cell has r²SCAN+rVV10's own lattice constants. For this record DFT relaxed all but the 40 held atoms of the slab's 115 (GeSi₃₂H₁₈O₆₄), in a periodic cell of 12.86 by 12.86 Å at 99° (1.63 nm²) that is 25 Å high.", "dft": "Plane-wave PAW DFT in our DFT code, with a cutoff of 540 eV (around which the plane waves fade out), the Γ point alone, Gaussian smearing of 0.01 eV and a dipole correction. Each gas is one molecule in a box, at the same cutoff. Structures were converged on r²SCAN+rVV10's own forces, to 0.03 eV/Å unless a doubt says otherwise, by our optimiser, in which a learned potential only chooses the next point. Each energy is then a single point with a search for lower electronic states, magnetic ones included. The values in HSE06-D3(BJ), rev-vdW-DF2, RPBE and ωB97M-V are such single points on r²SCAN+rVV10's structures, and not those methods' own minima or saddles. RPBE has no dispersion term, so can put a state that dispersion binds, as it does a large adsorbed molecule, far too high. The values on a finer k-mesh are single points on the same structures. VASP 6.6.1 repeated r²SCAN+rVV10's single points, with its own PAW datasets and a cutoff of 600 eV.", "search": "Paths were searched with the potential PET-MAD (PET-MAD-S 1.6, learned from r²SCAN without spin), with D3(BJ) added. From 3 choices of reacting atoms it relaxed 224 poses with the bonds half made, tried to climb from 32 of them to saddles, and drove the bonds from 20 other starts, and found 16 paths, repeats included. A second learned potential made 171 further searches for saddles and relaxed 200 poses of the adsorbed gas. The path that is given began as the second potential's proposal. 8 of the lowest paths were then tried in DFT. The record gives one that runs downhill from the gas if there is one, and otherwise the lowest, preferring those without side reactions. Each saddle has a negative curvature in DFT, and was followed down on both sides. A lower path, or another reaction altogether, may exist. Any barrier between the gas and the path's start wasn't searched for in DFT.", "clusters": "A value “on a cluster” is the slab's in ωB97M-V, plus the named method's less ωB97M-V's on H4GeO4, which is cut from each structure around the reacting atoms, with H on its 1 cut bonds. A gas is its own cluster. Those runs are our DFT code's, all-electron and scalar-relativistic, with the functionals in x2c-TZVPPall with added diffuse functions, and with no counterpoise correction. CCSD(T) is on restricted Hartree–Fock orbitals, with a frozen core and frozen natural orbitals, in x2c-TZVPPall, and MP2 adds the step to x2c-QZVPPall with diffuse functions, without extrapolating. Whatever the cluster leaves out, such as most of a molecule's binding by dispersion, stays the hybrid's.", "zero_point_terms": "They are harmonic, from the vibrations of 8 atoms at and around the reacting bonds, with all the others held. Each is for r²SCAN+rVV10's own states, and needn't suit a method whose value is between others."}, "known_errors": ["This sort of step hasn't been checked against measurements. Where 17 of our saddles' energies from the gas were set against experiments, mostly for small molecules on silicon and metals, r²SCAN+rVV10 was off by 0.38 eV on average (70% of their mean size), and too low in 16. On the same structures the error was 0.30 eV (55%) in rev-vdW-DF2, 0.28 eV (51%) in RPBE.", "In 97 random steps of this kind, searched with one potential, a second search with twice the tries found a path more than 0.1 eV lower, or one with no barrier, in 16, where barriers averaged 0.9 eV. Three slower ones hadn't ended, and neither search can find a mechanism that wasn't among its routes.", "On our structures, mostly of non-metals, VASP's single points repeated 133 of r²SCAN+rVV10's barriers to 0.008 eV on average (1% of their mean size), and 159 reaction energies to 0.012 eV (1%). A finer k-mesh moved such values by under 0.01 eV on average (under 1%), and by 0.17 eV at most.", "Energies are electronic ones, extrapolated to no smearing, with no zero-point, thermal or entropy terms and no spin–orbit coupling. They hold for this slab and coverage, and the slab's size wasn't varied for this case."], "doubts": ["Ozone is partly a diradical, which one determinant describes poorly, so its barriers are less sure than the others'."], "reacting_bonds": {"site_and_mechanism": "with an end oxygen going to each atom", "bonds_to_form": ["Ge112–O116", "H115–O118"], "bonds_to_break": ["Ge112–H115"]}, "outcome": "One saddle was found on the path.", "values": [{"quantity": "barrier", "definition": "The energy of the saddle less that of the adsorbed complex. The path itself starts 0.09 eV above the latter, and no barrier between those two was calculated.", "eV": {"r²SCAN+rVV10": 0.15, "CCSD(T) on a cluster": null, "HSE06-D3(BJ)": 0.33, "rev-vdW-DF2": 0.11, "RPBE": 0.27, "ωB97M-V": 0.52, "r²SCAN+rVV10 on a finer k-mesh": 0.15, "r²SCAN+rVV10 in VASP": 0.14}, "agreement": "The slab's 4 methods with dispersion span 0.41 eV, or 273% of r²SCAN+rVV10's value.", "zero_point_term_to_add_eV": {"r²SCAN+rVV10": -0.03}}, {"quantity": "saddle's energy from the gas", "definition": "The energy of the saddle less that of the reactants apart. It's negative where the saddle lies below the gas's level.", "eV": {"r²SCAN+rVV10": -0.2, "CCSD(T) on a cluster": null, "HSE06-D3(BJ)": 0.08, "rev-vdW-DF2": -0.18, "RPBE": 0.31, "ωB97M-V": 0.22, "r²SCAN+rVV10 on a finer k-mesh": -0.2, "r²SCAN+rVV10 in VASP": -0.21}, "agreement": "The slab's 4 methods with dispersion disagree on the sign, and span 0.42 eV, or 210% of r²SCAN+rVV10's value. RPBE, without dispersion, has the opposite sign to r²SCAN+rVV10.", "zero_point_term_to_add_eV": {"r²SCAN+rVV10": 0.0}}, {"quantity": "reverse barrier", "definition": "The energy of the saddle less that of the path's end.", "eV": {"r²SCAN+rVV10": 2.9, "CCSD(T) on a cluster": null, "HSE06-D3(BJ)": 3.16, "rev-vdW-DF2": 2.56, "RPBE": 2.55, "ωB97M-V": 3.54, "r²SCAN+rVV10 on a finer k-mesh": 2.9, "r²SCAN+rVV10 in VASP": 2.9}, "agreement": "The slab's 4 methods with dispersion span 0.98 eV, or 34% of r²SCAN+rVV10's value.", "zero_point_term_to_add_eV": {"r²SCAN+rVV10": -0.17}}, {"quantity": "largest rise", "definition": "Each method's own largest rise from one state to a later one, between the reactants and the products, among the states that it calculated. In r²SCAN+rVV10 it's from the adsorbed complex to the saddle.", "eV": {"r²SCAN+rVV10": 0.15, "CCSD(T) on a cluster": null, "HSE06-D3(BJ)": 0.33, "rev-vdW-DF2": 0.11, "RPBE": 0.31, "ωB97M-V": 0.52, "r²SCAN+rVV10 on a finer k-mesh": 0.15, "r²SCAN+rVV10 in VASP": 0.14}, "agreement": "The slab's 4 methods with dispersion span 0.41 eV, or 273% of r²SCAN+rVV10's value.", "zero_point_term_to_add_eV": {"r²SCAN+rVV10": -0.03}}, {"quantity": "adsorption energy", "definition": "The energy of the adsorbed complex less that of the reactants apart. It's negative where the gas binds, before it reacts. Only places near the reacting sites were searched.", "eV": {"r²SCAN+rVV10": -0.36, "CCSD(T) on a cluster": null, "HSE06-D3(BJ)": -0.25, "rev-vdW-DF2": -0.29, "RPBE": 0.05, "ωB97M-V": -0.29, "r²SCAN+rVV10 on a finer k-mesh": -0.36, "r²SCAN+rVV10 in VASP": -0.36}, "agreement": "The slab's 4 methods with dispersion agree on the sign, and span 0.11 eV, or 31% of r²SCAN+rVV10's value. RPBE, without dispersion, has the opposite sign to r²SCAN+rVV10.", "zero_point_term_to_add_eV": {"r²SCAN+rVV10": 0.03}}, {"quantity": "reaction energy", "definition": "The energy of the path's end less that of the reactants apart. It's negative where the step releases energy. The product is the minimum in which this path ends, and may not be the lowest.", "eV": {"r²SCAN+rVV10": -3.1, "CCSD(T) on a cluster": null, "HSE06-D3(BJ)": -3.09, "rev-vdW-DF2": -2.74, "RPBE": -2.23, "ωB97M-V": -3.32, "r²SCAN+rVV10 on a finer k-mesh": -3.1, "r²SCAN+rVV10 in VASP": -3.11}, "agreement": "The slab's 4 methods with dispersion agree on the sign, and span 0.58 eV, or 19% of r²SCAN+rVV10's value. RPBE, without dispersion, has the same sign as r²SCAN+rVV10.", "zero_point_term_to_add_eV": {"r²SCAN+rVV10": 0.17}}, {"quantity": "reaction energy to the lowest product found", "definition": "The same equation's energy, to the lowest product of a separate search over sites and conformers, which a learned potential proposed and DFT relaxed. No path to that product was calculated. This case's series take this value. Its route or site, before it relaxed: with an end oxygen going to each atom. In it Ge112 is bonded to H114, H115, O98 and O116; H113 is bonded to O118; O116 is bonded to O117 and Ge112; O118 is bonded to H113 and O117.", "eV": {"r²SCAN+rVV10": -3.35, "HSE06-D3(BJ)": -3.34, "rev-vdW-DF2": -3.0, "RPBE": -2.45, "ωB97M-V": -3.56, "r²SCAN+rVV10 on a finer k-mesh": -3.35, "r²SCAN+rVV10 in VASP": -3.36}, "agreement": "The slab's 4 methods with dispersion agree on the sign, and span 0.56 eV, or 17% of r²SCAN+rVV10's value. RPBE, without dispersion, has the same sign as r²SCAN+rVV10."}], "rate_constants": {"about": "log₁₀ of rates in s⁻¹ over one saddle at one site, by harmonic transition-state theory. Each takes its method's energies, and r²SCAN+rVV10's quantum vibrations of the atoms that the zero-point terms cover, with those under 50 cm⁻¹ raised to that. The spread is that of the methods with dispersion. It isn't the whole error, since tunnelling, other paths, anharmonic motion and the other atoms' entropy are left out. None is given where a barrier is too low for the theory, or from a molecule that the method binds by under 3kT. They haven't been checked against measurements, and aren't rates of growth or etching.", "tables": [{"of": "From the gas over the saddle. It's for a free site and an ideal gas at 1 Torr, and holds while adsorbed molecules mostly desorb again. None is given where they would mostly fill the site.", "rates": [{"celsius": 100, "log10_per_second": {"r²SCAN+rVV10": 3.8, "HSE06-D3(BJ)": 0.1, "rev-vdW-DF2": 3.5, "RPBE": -3.1, "ωB97M-V": -1.9}, "spread_in_decades": 5.7}, {"celsius": 200, "log10_per_second": {"r²SCAN+rVV10": 3.4, "HSE06-D3(BJ)": 0.4, "rev-vdW-DF2": 3.1, "RPBE": -2.1, "ωB97M-V": -1.2}, "spread_in_decades": 4.6}, {"celsius": 300, "log10_per_second": {"r²SCAN+rVV10": 3.1, "HSE06-D3(BJ)": 0.6, "rev-vdW-DF2": 2.9, "RPBE": -1.5, "ωB97M-V": -0.7}, "spread_in_decades": 3.8}, {"celsius": 400, "log10_per_second": {"r²SCAN+rVV10": 2.9, "HSE06-D3(BJ)": 0.8, "rev-vdW-DF2": 2.7, "RPBE": -1.0, "ωB97M-V": -0.3}, "spread_in_decades": 3.2}]}, {"of": "From the adsorbed complex over the saddle. The molecule can desorb instead, so this doesn't rank gases by how readily they react.", "rates": [{"celsius": 100, "log10_per_second": {"r²SCAN+rVV10": 9.8, "HSE06-D3(BJ)": 7.5, "rev-vdW-DF2": 10.4, "RPBE": null, "ωB97M-V": 4.9}, "spread_in_decades": 5.5}, {"celsius": 200, "log10_per_second": {"r²SCAN+rVV10": 10.1, "HSE06-D3(BJ)": 8.3, "rev-vdW-DF2": 10.6, "RPBE": null, "ωB97M-V": 6.3}, "spread_in_decades": 4.3}, {"celsius": 300, "log10_per_second": {"r²SCAN+rVV10": 10.3, "HSE06-D3(BJ)": 8.8, "rev-vdW-DF2": 10.7, "RPBE": null, "ωB97M-V": 7.2}, "spread_in_decades": 3.5}, {"celsius": 400, "log10_per_second": {"r²SCAN+rVV10": 10.5, "HSE06-D3(BJ)": 9.2, "rev-vdW-DF2": 10.8, "RPBE": null, "ωB97M-V": 7.8}, "spread_in_decades": 3.0}]}, {"of": "Backwards from the path's end over the saddle.", "rates": [{"celsius": 100, "log10_per_second": {"r²SCAN+rVV10": -24.0, "HSE06-D3(BJ)": -27.6, "rev-vdW-DF2": -19.4, "RPBE": -19.3, "ωB97M-V": -32.7}, "spread_in_decades": 13.3}, {"celsius": 200, "log10_per_second": {"r²SCAN+rVV10": -16.2, "HSE06-D3(BJ)": -19.0, "rev-vdW-DF2": -12.6, "RPBE": -12.4, "ωB97M-V": -23.1}, "spread_in_decades": 10.5}, {"celsius": 300, "log10_per_second": {"r²SCAN+rVV10": -11.1, "HSE06-D3(BJ)": -13.4, "rev-vdW-DF2": -8.1, "RPBE": -8.0, "ωB97M-V": -16.8}, "spread_in_decades": 8.7}, {"celsius": 400, "log10_per_second": {"r²SCAN+rVV10": -7.5, "HSE06-D3(BJ)": -9.5, "rev-vdW-DF2": -4.9, "RPBE": -4.9, "ωB97M-V": -12.3}, "spread_in_decades": 7.4}]}]}, "notes": ["CCSD(T) on a cluster gave no energy for the arriving gas, the saddle and the adsorbed complex. A closed shell or a doublet on the cluster can't stand for the slab's spin."], "states": {"about": "All of these are r²SCAN+rVV10's, unless a key names another method. An atom's number is its place in the cell, and a bonded neighbour is any atom within about 1.3 times the sum of the covalent radii, which at a saddle can be a mere contact. Energies count from the surface before the step, with any arriving gas far away. An imaginary wavenumber is from DFT's curvature along a direction that the optimiser's model gave, so its size is a lower limit. Stiff vibrations are the harmonic ones above 1300 cm⁻¹, of the atoms around the reacting bonds alone. Atoms' moments are Hirshfeld's. A slab's gap and edges are those of the whole thin slab at its k-points, surface states and underside included, so they aren't the material's own. Where a molecule has no bound empty level, its LUMO is a state of its box. The dipole is the whole cell's, and is positive where its positive end is on top.", "in_order": [{"state": "the surface before the step", "is": "a minimum", "lengths_Å": {"Ge112–H115": 1.52}, "stiff_vibrations_per_cm": [2157, 2177, 2189], "bonded_neighbours_Å": {"Ge112": "H113 1.52, H114 1.52, H115 1.52, O98 1.80", "H115": "Ge112 1.52"}, "bader_charges_e": {"Ge112": 1.65, "H115": -0.33}, "gap_eV": {"r²SCAN+rVV10": 6.49, "HSE06-D3(BJ)": 7.45}, "band_edges_from_the_vacuum_eV": {"r²SCAN+rVV10": {"highest_filled": -7.94, "lowest_empty": -1.45}, "HSE06-D3(BJ)": {"highest_filled": -8.71, "lowest_empty": -1.26}}, "dipole_e_Å": 0.1}, {"state": "the arriving gas", "is": "a molecule of O₃", "bonded_neighbours_Å": {"O116": "O117 1.27", "O118": "O117 1.27"}, "bader_charges_e": {"O116": -0.1, "O118": -0.1}, "moments_muB": {"molecule": 0.0, "O116": 0.34, "O118": -0.34}, "homo_lumo_gap_eV": {"r²SCAN+rVV10": 2.37, "HSE06-D3(BJ)": 4.42}}, {"state": "the adsorbed complex", "is": "a minimum off the path, the lowest that was found with the gas whole, which may lie at another site", "energy_eV": -0.36, "lengths_Å": {"O116–H109": 1.97, "O116–Ge112": 3.31}, "stiff_vibrations_per_cm": [2149, 2168, 2183], "bonded_neighbours_Å": {"H109": "O105 0.97", "Ge112": "H113 1.52, H114 1.52, H115 1.52, O98 1.79", "O116": "O117 1.27"}, "bader_charges_e": {"H109": 0.63, "Ge112": 1.65, "O116": -0.16, "sum over the atoms from the gas": -0.01}, "moments_muB": {"cell": 0.0, "O118": -0.25, "O116": 0.24}, "gap_eV": {"r²SCAN+rVV10": 1.61, "HSE06-D3(BJ)": 3.36}, "dipole_e_Å": 0.24}, {"state": "the path's start", "is": "a minimum", "energy_eV": -0.26, "lengths_Å": {"Ge112–O116": 3.63, "H115–O118": 2.2, "Ge112–H115": 1.53}}, {"state": "the saddle", "is": "a saddle", "energy_eV": -0.2, "lengths_Å": {"Ge112–O116": 3.55, "H115–O118": 1.55, "Ge112–H115": 1.61}, "angles_deg": {"H115–Ge112–O116": 48, "Ge112–H115–O118": 145}, "imaginary_wavenumber_per_cm": 269, "stiff_vibrations_per_cm": [1567, 2156, 2213], "bonded_neighbours_Å": {"Ge112": "H113 1.51, H114 1.52, H115 1.61, O98 1.77", "H115": "Ge112 1.61", "O116": "O117 1.31", "O118": "O117 1.27"}, "bader_charges_e": {"Ge112": 1.61, "H115": -0.12, "O116": -0.3, "O118": -0.16, "sum over the atoms from the gas": -0.29}, "moments_muB": {"cell": 0.0, "O116": 0.12}, "gap_eV": {"r²SCAN+rVV10": 1.76, "HSE06-D3(BJ)": 2.87}, "dipole_e_Å": 0.11}, {"state": "the path's end", "is": "a minimum", "energy_eV": -3.1, "lengths_Å": {"Ge112–O116": 1.82, "H115–O118": 0.97, "Ge112–H115": 3.29}, "stiff_vibrations_per_cm": [1409, 2158, 2236, 3698], "bonded_neighbours_Å": {"Ge112": "H113 1.51, H114 1.52, O98 1.74, O116 1.82", "H115": "O118 0.97", "O116": "O117 1.46, Ge112 1.82", "O118": "H115 0.97, O117 1.42"}, "bader_charges_e": {"Ge112": 1.94, "H115": 0.58, "O116": -0.64, "O118": -0.53, "sum over the atoms from the gas": -1.24}, "gap_eV": {"r²SCAN+rVV10": 5.32, "HSE06-D3(BJ)": 7.04}, "dipole_e_Å": 0.33}]}, "structures": {"about": "Positions in Å of the reacting groups and the atoms that hold them, with the vacuum along +z. The slab is periodic in its plane, so two bonded atoms may be printed a cell apart. The minima and saddles are r²SCAN+rVV10's.", "the path's start": "O98 1.27 11.33 13.86; Ge112 1.96 10.80 15.43; H113 2.64 12.03 16.00; H114 2.87 9.61 15.20; H115 0.73 10.41 16.26; O116 -1.26 12.44 15.71; O117 -1.48 11.35 15.09; O118 -1.40 10.29 15.77", "the saddle": "O98 1.31 11.35 13.81; Ge112 2.07 11.05 15.38; H113 2.75 12.32 15.84; H114 2.86 9.75 15.36; H115 0.71 10.82 16.22; O116 -0.92 12.94 15.60; O117 -1.15 11.69 15.26; O118 -0.83 10.85 16.16", "the path's end": "O98 1.33 11.35 13.76; Ge112 1.16 11.59 15.47; H113 2.36 12.33 16.01; H114 0.70 10.30 16.13; H115 -1.85 10.79 16.55; O116 -0.21 12.78 15.66; O117 -1.44 12.10 15.28; O118 -2.11 11.72 16.47"}, "run_times": ["search for the lowest product with the learned potential PET-MAD and D3(BJ), 2 runs (118 to 120 atoms): 522 to 793 s each on 16 vCPUs (AMD EPYC).", "first guesses at the step's saddles with the learned potential PET-MAD and D3(BJ), 2 runs (118 to 120 atoms): 547 to 567 s each on 16 vCPUs (AMD EPYC).", "relaxations with a learned potential, and not DFT, 3 runs (115 to 118 atoms): 29 to 42 s each on one shared H100.", "checks of the proposed structures with the learned potential PET-MAD and D3(BJ), 3 runs (118 to 120 atoms): 17 to 192 s each on 8 vCPUs (AMD EPYC, Intel Xeon).", "r²SCAN+rVV10 relaxation in our DFT code, with the learned potential PET-MAD choosing the steps, 15 runs (112 to 118 atoms): 25 to 460 s each on 16 vCPUs (AMD EPYC, Intel Xeon).", "r²SCAN+rVV10 single point in our DFT code, with a search for lower electronic states, 20 runs (112 to 118 atoms): 40 to 397 s each on 16 vCPUs (AMD EPYC, AMD EPYC 9755, Intel Xeon, Intel Xeon 6975P-C).", "r²SCAN+rVV10 relaxation of a molecule in our DFT code, with the learned potential PET-MAD choosing the steps, 3 runs (3 to 8 atoms): 18 to 61 s each on 8 vCPUs (AMD EPYC, Intel Xeon).", "r²SCAN+rVV10 single point of a molecule in our DFT code, with a search for lower electronic states, 4 runs (3 to 8 atoms): 31 to 81 s each on 8 vCPUs (AMD EPYC, Intel Xeon).", "search for the step's paths with the learned potential PET-MAD and D3(BJ) (118 atoms): 4,440 s on 16 vCPUs (AMD EPYC).", "searches for saddles and their ends with a learned potential, and not DFT, 3 runs (118 atoms): 41 to 122 s each on one shared H100.", "r²SCAN+rVV10 search for saddles and their ends in our DFT code, with the learned potential PET-MAD choosing the steps (118 atoms): 7,766 s on 16 vCPUs (Intel Xeon).", "rev-vdW-DF2 single point in our DFT code, with a search for lower electronic states, 2 runs (115 to 118 atoms): 69 to 98 s each on 16 vCPUs (Intel Xeon).", "RPBE single point in our DFT code, with a search for lower electronic states, 2 runs (115 to 118 atoms): 24 to 36 s each on 16 vCPUs (AMD EPYC, Intel Xeon 6975P-C).", "HSE06-D3(BJ) single point in our DFT code, with a search for lower electronic states, 2 runs (115 to 118 atoms): 519 to 673 s each on 16 vCPUs (Intel Xeon).", "ωB97M-V single point in our DFT code, with a search for lower electronic states, 2 runs (115 to 118 atoms): 23 to 28 s each on one H100.", "rev-vdW-DF2 single point of a molecule in our DFT code, with a search for lower electronic states (3 atoms): 19 s on 8 vCPUs (AMD EPYC).", "RPBE single point of a molecule in our DFT code, with a search for lower electronic states (3 atoms): 10 s on 8 vCPUs (AMD EPYC).", "HSE06-D3(BJ) single point of a molecule in our DFT code, with a search for lower electronic states (3 atoms): 12 s on 8 vCPUs (AMD EPYC).", "ωB97M-V single point of a molecule in our DFT code, with a search for lower electronic states (3 atoms): 31 s on 8 vCPUs (AMD EPYC).", "rev-vdW-DF2 single points on 3 structures in our DFT code, with a search for lower electronic states (118 atoms): 527 s on 16 vCPUs (Intel Xeon).", "RPBE single points on 3 structures in our DFT code, with a search for lower electronic states (118 atoms): 176 s on 16 vCPUs (Intel Xeon).", "HSE06-D3(BJ) single points on 3 structures in our DFT code, with a search for lower electronic states (118 atoms): 1,153 s on 16 vCPUs (Intel Xeon).", "ωB97M-V single points on 3 structures in our DFT code, with a search for lower electronic states (118 atoms): 10,362 s on 16 vCPUs (Intel Xeon).", "r²SCAN+rVV10 single points on 3 structures in our DFT code, with a search for lower electronic states (118 atoms): 729 s on 16 vCPUs (Intel Xeon).", "r²SCAN+rVV10 force constants by finite differences in our DFT code, 4 runs (115 to 118 atoms): 425 to 3,470 s each on 16 vCPUs (AMD EPYC, Intel Xeon, Intel Xeon 6975P-C).", "r²SCAN+rVV10 force constants by finite differences in our DFT code (3 atoms): 103 s on 8 vCPUs (AMD EPYC).", "single points of a molecule or a capped cluster in HSE06-D3(BJ), ωB97M-V, r²SCAN+rVV10, in a triple-zeta basis, in our DFT code, 2 runs (6 to 9 atoms): 4 to 11 s each on 8 vCPUs (AMD EPYC, Intel Xeon).", "CCSD(T) of a molecule or a capped cluster in a triple-zeta basis, with MP2 in a quadruple-zeta one, in our DFT code, 2 runs (6 to 9 atoms): 15 to 69 s each on 8 vCPUs (Intel Xeon)."]}